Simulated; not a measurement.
{"formula": "TlAsS2", "space_group": "P2_1/c", "property": "the gap in a hybrid made for molecules, with unscreened exchange at long range", "method": {"name": "a long-range corrected hybrid, starting from the crystal as relaxed in r²SCAN+rVV10", "program": "dft", "settings": {"hybrid": "LC-wPBE"}, "run_in": "LC-ωPBE", "as_run": ["The DFT code calculated the crystal as relaxed in r²SCAN+rVV10, with no atom moved, in LC-ωPBE, which has no exact exchange at short range and 100% at long range, on PBE."], "in_general": "CAM-B3LYP (Yanai et al., 2004) and LC-ωPBE (Vydrov and Scuseria, 2006) lack a crystal's screening. Spin–orbit coupling and zero-point motion are left out. Allowing for those, in our tests CAM-B3LYP's gaps were 1 to 3 eV too wide in semiconductors and main-group oxides, and LC-ωPBE's 4 to 5, reaching 5 and 7 with partly filled d shells. CAM-B3LYP was within about 1 eV in alkali halides and alkaline-earth fluorides. The DFT code gives the levels and the moments. Our own scripts find the band edges, taking levels between the k-mesh's points from a like hybrid of shorter range.", "caveats": ["Spin–orbit coupling, which is left out, may narrow this gap. In our tests on 202 insulators with thallium, pooled over methods from PBE and r²SCAN to hybrids and G₀W₀, it took 0.15 eV off the gap in the median, and up to 1.0."]}, "notes": ["The DFT code calculated the crystal as relaxed in r²SCAN+rVV10, with no atom moved, in LC-ωPBE, which has no exact exchange at short range and 100% at long range, on PBE."], "values": {"band_gap_by_LC-ωPBE_in_eV": 6.52}, "structure": {"cell": {"a": 6.097, "b": 11.36, "c": 12.3, "beta": 104.65}, "sites": [["Tl", "4e", 0.165, 0.1864, 0.0539], ["Tl", "4e", 0.2677, 0.5572, 0.8992], ["As", "4e", 0.2244, 0.6648, 0.1941], ["As", "4e", 0.4635, 0.0886, 0.8632], ["S", "4e", 0.1874, 0.5577, 0.6497], ["S", "4e", 0.2679, 0.0388, 0.681], ["S", "4e", 0.2788, 0.6851, 0.3754], ["S", "4e", 0.421, 0.2109, 0.3319]], "relaxed_in": "r²SCAN+rVV10", "starting_structure": "a measured one from the Crystallography Open Database"}, "notes_on_the_results": {"notes": ["Band gap (LC-ωPBE): 6.52 eV, indirect, from the zone-boundary point k = (0.5, 0, 0) to Γ. The least direct gap is 6.75 eV, at a point near k = (0.43, 0.02, 0.16). Spin–orbit coupling, which is left out, may narrow this gap. In our tests on 202 insulators with thallium, pooled over methods from PBE and r²SCAN to hybrids and G₀W₀, it took 0.15 eV off the gap in the median, and up to 1.0. r²SCAN+rVV10's own gap is 1.74 eV, from a point near k = (0.42, 0.04, −0.42) to Γ, and its least direct gap is 1.91 eV. Here k is in the reciprocal axes of the conventional cell."]}, "run_times": {"this_calculation": ["LC-ωPBE single point (32 atoms, 12 k-points): 3.4 min on 32 vCPUs (AMD EPYC).", "The DFT code, double-range-separated hybrid single point with band energies (32 atoms, 12 k-points, bands at 10 k-points): 7.4 min on 32 vCPUs (AMD EPYC).", "Together these used 5.7 vCPU-hours."]}}